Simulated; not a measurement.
{"formula": "SnGe3", "space_group": "P-4m2", "property": "Mössbauer parameters", "of": {"nucleus": "119Sn"}, "method": {"name": "r²SCAN", "program": "dft", "known_error": "In our tests its isomer shifts missed 27 measured ones by 0.12 mm/s on average, and its splittings were typically a quarter off, and too large for tin(II)."}, "notes": ["The parameters are for atoms at rest. Velocities are for the γ ray of 23.87 keV. The splitting has the sign of eQVzz, for the excited level's tabulated quadrupole moment Q of −132 mb (Stone, IAEA, INDC(NDS)-0833, 2021).", "The isomer shift is against CaSnO₃ or SnO₂, from the density at the nucleus by a straight line that is fitted to the measured shifts of 27 sites. How well it ranks similar crystals hasn't been tested.", "Spin–orbit coupling is left out, which can move the gradients at and beside Sn. In our tests it moved some heavy elements' by next to nothing, and Bi's in Bi₂Se₃ by over half.", "The remaining notes are on the crystal's structure and ground state.", "r²SCAN puts grey tin, the reference for Sn, about 0.1 eV per atom too far below white tin, the metal (against the real difference in Mehl et al., arXiv:2010.07168). So a metal's formation energy can be about 0.1 eV too high for each Sn atom, as our fit to measured intermetallics also finds, with a wide scatter. That changes its energy above the hull only where elemental Sn is a competing phase."], "caution": "The crystal's structure or ground state is in some doubt; see the notes after the results.", "structure": {"cell": {"a": 4.17, "c": 5.929}, "sites": [["Sn", "1a", 0, 0, 0], ["Ge", "1c", 0.5, 0.5, 0.5], ["Ge", "2g", 0, 0.5, 0.2675]], "relaxed_in": "r²SCAN", "starting_structure": "an ordered model of a disordered alloy, made by putting other elements into a structure from the Materials Project or the Crystallography Open Database and relaxing it with the learned potential PET-OMat"}, "values": {"sites": {"Sn": {"isomer_shift_mm_per_s": 1.85, "quadrupole_splitting_mm_per_s": 0.06, "Vzz_1e21_V_per_m2": -0.78, "asymmetry": 0, "Vzz_axis": "along c"}}}, "ground_state": {"method": "r²SCAN", "program": "dft", "energy_above_hull_meV_per_atom": 48, "magnetic_order": "none"}, "notes_on_the_results": {"notes": ["By Löwdin's projections, Sn's valence shell holds 1.28 s and 2.48 p electrons, of which the p orbital along the axis of Vzz holds 0.83 electrons, and the two across it 0.82 each on average. These counts move charge from anions to cations, so they compare only between sites with like neighbours, and to about 0.03 electron. In our tests an imbalance of under 0.2 electron followed the gradient poorly. In a few test crystals an s electron was worth about +3.6 mm/s of shift, and a p electron −0.4.", "The remaining notes are on the crystal's structure and ground state.", "The ground state's bands, in r²SCAN, touch or overlap only slightly, and that functional can close a real gap."]}, "run_times": {"this_property": ["r²SCAN single point with electric field gradients (4 atoms, 9,386 k-points): 19 s on 16 vCPUs (AMD EPYC).", "r²SCAN single point with electric field gradients (4 atoms, 3,872 k-points): 28 s on 4 vCPUs (AMD EPYC).", "r²SCAN single point (4 atoms, 1,936 k-points): 24 s on 4 vCPUs (AMD EPYC).", "Together these used 8.5 vCPU-minutes."]}}